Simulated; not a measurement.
{"property": "XPS core-level shifts at a defect", "host": "monoclinic HfO₂", "formula": "HfO2", "space_group": "P2_1/c", "defect": "Ca on a site of Hf next to a vacancy of O", "symbol": "Ca_Hf–v_O(0)", "charge": 0, "series": ["Core-level shifts of Ca in monoclinic HfO₂", "Core-level shifts of the host's atoms around a guest on a site of Hf next to a vacancy of O in monoclinic HfO₂"], "method": "Every value is calculated by DFT, and not measured, in the plane-wave PAW program VASP 6.6.1. The cell has 144 sites, on a lattice from r²SCAN in our DFT code, with one mean-value k-point, a cutoff of 410 eV and the PAW files Ca_sv, Hf_sv_GW and O. The start is the lowest state of this charge in an earlier search of many sites, shapes and spins, in r²SCAN and HSE06. Its relaxation is in the meta-GGA r²SCAN, as a closed shell. That state's bonds, charges and core levels are used to choose at most three atoms, within 5.5 Å of the defect. On that structure, r²SCAN, the screened hybrid HSE06 and the GGA PBEsol give each one's binding energy as the difference of two total energies (ΔSCF), without and with a whole core hole. Its electron leaves the cell, the valence electrons relax, and the atoms and the other core electrons are held. The hole has no spin, and there is no spin–orbit coupling. Such an energy holds a constant of the PAW file, so only its shift is given, from a reference in the same supercell. Our own code aligns each cell with the perfect one by its far atoms' core levels, and takes out the potential of a charged defect's images, as Kumagai and Oba's point charges (Phys. Rev. B 89, 195205) in the crystal's calculated static permittivity. Bader charges are from critic2, with the smooth valence density summed in the whole density's basins, so they can differ from all-electron ones. The warm-ups start from neutral atoms' density, which in a charged cell draws a harmless warning from VASP's mixer (BRMIX).", "definitions": "A positive shift is to a higher binding energy. It's that between two peaks of one sample, with one Fermi level, in the limit of few defects. A defect that moves the Fermi level also moves all the peaks together, which isn't counted. A charged defect's own potential is counted, with no screening by free carriers or by a nearby defect of the other sign. The initial-state part is from the Kohn–Sham core level in the ground state, and the screening part is the rest, which is negative where the electrons screen the hole better than at the reference. The final state is the one that an SCF with a closed shell reached, and there are no satellites, widths or intensities. Few atoms lie beside a dilute defect, so a shift doesn't show that its peak could be seen. A small v is a vacancy.", "lab_check": "This method missed its lab check, whose mark was a mean miss of 25%. On 36 shifts of a host's atom with one or two known bonds changed, r²SCAN's mean miss was 0.63 eV, or 56% of the measured shifts' mean size (59% in HSE06 and 52% in PBEsol). Of the 34 that were measured at 0.3 eV or more, it gave 33 the right sign and 1 almost no shift, but it gave the smaller shift of Si–H in silicon the wrong sign. All are lines of O, C, Si, Ge or As, so no metal's line was checked, and none was measured at a lone defect in a bulk crystal. They are of the same bond at a surface, at an interface or in a film, where its strain, screening and charge differ. Our shift was too large in 13 of the 14 where our defect was charged (mostly O–H), and too small in 15 of the 22 where it was neutral. On 6 shifts between two forms of a guest, mostly in heavily doped or implanted samples, r²SCAN's mean miss was 2.55 eV (89%), with every sign right. Most of that miss is from two shifts in SiO₂ between forms of opposite charge, which it made about 2.5 times too large.", "known_error": "In our tests in r²SCAN, a cell about twice as large moved 35 shifts at 16 charged defects by a mean 0.02 eV (1.5% of their mean size) and at most 0.08, and 12 shifts at 6 neutral ones by a mean 0.04 eV (6%) and at most 0.15, at a deep defect in silicon. A cutoff of 600 eV with harder PAW files for the light elements moved 20 shifts by a mean 0.01 eV (0.7%). Like atoms' core levels in the perfect cells differ by up to 0.04 eV, and mostly by under 0.01, so a shift of under 0.1 eV means little. Searching 61 defects again, with three times the random moves, found a lower state at 7 of their 183 stable charges (4%).", "notes": ["In our tests on a few gas molecules, this PAW file for Hf, with its frozen core, made Hf 4f shifts from the HfO₂ molecule's line about 0.3 eV (19%) larger than all-electron ΔSCF's in PySCF."], "lines": [{"line": "Ca 2p", "atom": "Ca1", "which": "the defect's own Ca", "neighbours_in_r²SCAN": "6 O at 2.19 to 2.34 Å", "Bader_charge_in_r²SCAN_e": 1.56, "against": "the line of Ca_Hf(-2) in the same crystal", "shift_eV": {"r²SCAN": 0.99, "HSE06": 1.04, "PBEsol": 0.94}, "agreement_between_methods": "The three methods agree on the sign. They span 0.10 eV, or 10% of their mean size.", "parts_in_r²SCAN_eV": {"initial_state": 1.04, "screening": -0.05}, "alignment_and_images_included_in_r²SCAN_eV": 0.34, "reference_sites_in_r²SCAN": [{"neighbours": "7 O at 2.20 to 2.40 Å", "Bader_charge_e": 1.56}]}, {"line": "O 1s", "atom": "O3", "which": "the O whose bonds the defect changes most, or one of several such, which is on or near a site of its own, 2.2 Å from the nearest part of the defect", "neighbours_in_r²SCAN": "2 Hf at 1.97 to 2.06 Å and 1 Ca at 2.19 Å", "Bader_charge_in_r²SCAN_e": -1.29, "against": "the line of O on the same kind of site in the perfect crystal", "shift_eV": {"r²SCAN": -0.66, "HSE06": -0.68, "PBEsol": -0.63}, "shift_from_the_mean_line_of_all_its_sites_eV": {"r²SCAN": -0.91, "HSE06": -0.94, "PBEsol": -0.87}, "agreement_between_methods": "The three methods agree on the sign. They span 0.05 eV, or 8% of their mean size.", "parts_in_r²SCAN_eV": {"initial_state": -0.67, "screening": 0.01}, "alignment_and_images_included_in_r²SCAN_eV": -0.09, "reference_sites_in_r²SCAN": [{"share": 0.5, "neighbours": "4 Hf at 2.14 to 2.25 Å", "Bader_charge_e": -1.35, "shift_from_the_mean_eV": 0.24}, {"is_this_atom's": true, "share": 0.5, "neighbours": "3 Hf at 2.04 to 2.14 Å", "Bader_charge_e": -1.29, "shift_from_the_mean_eV": -0.24}]}, {"line": "Hf 4f", "atom": "Hf5", "which": "the Hf whose bonds the defect changes most, or one of several such, which is on or near a site of its own, 2.3 Å from the nearest part of the defect", "neighbours_in_r²SCAN": "6 O at 2.02 to 2.15 Å", "Bader_charge_in_r²SCAN_e": 2.6, "against": "the line of Hf in the perfect crystal", "shift_eV": {"r²SCAN": 0.27, "HSE06": 0.3, "PBEsol": 0.26}, "agreement_between_methods": "The three methods agree on the sign. They span 0.04 eV, or 14% of their mean size.", "parts_in_r²SCAN_eV": {"initial_state": 0.25, "screening": 0.02}, "alignment_and_images_included_in_r²SCAN_eV": -0.09, "reference_sites_in_r²SCAN": [{"neighbours": "7 O at 2.04 to 2.25 Å", "Bader_charge_e": 2.65}]}], "structure_in_r²SCAN": {"shape": "One Ca lies on a 7-fold site of Hf, with 6 O at 2.19 to 2.34 Å. A 3-fold site of O is empty, 2.08 Å from the Ca. The empty site of O is of kind 2 of 2, which has 3 Hf at 2.04 to 2.14 Å in the perfect crystal.", "largest_force_eV_per_Å": 0.03, "triplet_above_the_closed_shell_at_this_structure_and_k_point_eV": 4.37, "nearest_and_most_shifted_atoms": {"columns": "atom, x, y and z (Å from the defect's middle), Bader charge (e), and initial-state shift (eV; Ca 2p, Hf 4f and O 1s) from its own site in the perfect crystal, or for one of the defect's own atoms from its reference", "rows": ["Ca1 -0.889 0.516 -0.153 +1.56 +1.04", "O2 2.830 -0.947 0.935 -1.38 +0.59", "O3 0.421 2.098 -0.903 -1.29 -0.67", "O4 -1.586 -1.006 -1.627 -1.34 -0.46", "Hf5 2.177 -2.198 -0.654 +2.60 +0.25", "O6 -0.020 1.201 1.834 -1.29 -0.21", "O7 -2.501 1.744 0.951 -1.35 -0.50", "O8 -2.002 -1.086 1.114 -1.34 -0.36", "Hf9 1.655 0.247 2.217 +2.59 -0.03", "O10 -2.042 1.671 -1.833 -1.35 -0.46", "O11 1.225 -1.203 -2.236 -1.32 +0.35", "O12 0.321 -2.995 -0.731 -1.31 +0.27", "O13 0.473 -1.371 2.693 -1.32 +0.07", "O14 2.681 1.690 0.887 -1.36 +0.05", "O15 3.664 -0.937 -1.563 -1.36 +0.06", "Hf16 -3.073 -2.034 -0.552 +2.65 -0.16", "O17 3.146 -3.588 -1.769 -1.33 +0.53"]}, "references": {"Ca_Hf(-2)": "One Ca lies on a 7-fold site of Hf, with 7 O at 2.20 to 2.40 Å."}, "primitive_cell_Å": ["5.1136 0.0000 -0.0068", "0.0000 5.1816 0.0000", "-0.8647 0.0000 5.2237"], "supercell_matrix": [[-1, 2, -1], [1, 2, 1], [2, -1, -1]], "nearest_image_Å": 12.4}, "run_times": ["r²SCAN relaxation in VASP, with core levels and a triplet's single point, 2 runs (143 to 144 atoms): 676 to 948 s each on 16 vCPUs (Intel Xeon).", "r²SCAN relaxation of the perfect cell in VASP, with core levels and Bader charges (144 atoms): 341 s on 16 vCPUs (AMD EPYC).", "r²SCAN single point in VASP, and its Bader charges in critic2, 3 runs (143 to 144 atoms): 248 to 288 s each on 16 vCPUs (AMD EPYC, Intel Xeon).", "r²SCAN single points without a core hole and with each, in VASP, from a semilocal warm-up, 4 runs (143 to 144 atoms): 543 to 891 s each on 16 vCPUs (AMD EPYC, Intel Xeon).", "HSE06 single point without a core hole, in VASP, from a semilocal warm-up, 3 runs (143 to 144 atoms): 1,096 to 1,564 s each on 16 vCPUs (AMD EPYC, Intel Xeon).", "HSE06 single point with a core hole, in VASP, from a semilocal warm-up, 7 runs (143 to 144 atoms): 1,126 to 1,854 s each on 16 vCPUs (AMD EPYC, Intel Xeon).", "PBEsol single points without a core hole and with each, in VASP, from a semilocal warm-up, 4 runs (143 to 144 atoms): 370 to 666 s each on 16 vCPUs (AMD EPYC, Intel Xeon).", "PBEsol single point without a core hole, in VASP, from a semilocal warm-up (144 atoms): 222 s on 16 vCPUs (AMD EPYC)."]}